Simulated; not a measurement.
{"formula": "PtGeSe3", "space_group": "C2/m", "property": "Bader charges", "method": {"name": "r²SCAN+rVV10, with Bader's analysis of the density", "program": "our DFT code", "known_error": "In our tests on over 100 crystals, our DFT code's and VASP's mean charges of an element differed by 0.01 e in the median, and by about 0.3 e at most, in perchlorates, where our DFT code's match a calculation with all the electrons."}, "notes": ["Sites are numbered by element in the order of the structure's list, and are given only where an element's atoms differ by 0.05 e or more.", "A Bader charge is not an oxidation state: in a salt it's usually smaller, and in an alloy it also counts how the atoms share the space.", "Our own script averages the atoms' charges, and gives any maximum of the density on a bond between two like atoms of a non-metal or metalloid to those atoms.", "The values leave out spin–orbit coupling."], "caution": "The crystal's structure or ground state is in some doubt; see the notes after the results.", "structure": {"cell": {"a": 14.92, "b": 3.645, "c": 9.532, "beta": 107.72}, "sites": [["Pt", "4i", 0.1195, 0, 0.4749], ["Ge", "4i", 0.4169, 0, 0.1936], ["Se", "4i", 0.1289, 0, 0.9721], ["Se", "4i", 0.3189, 0, 0.3513], ["Se", "4i", 0.4155, 0, 0.7042]], "relaxed_in": "r²SCAN+rVV10", "starting_structure": "a calculated one from the Open Quantum Materials Database"}, "values": {"mean_charges_e": {"Pt": 0.03, "Ge": 0.97, "Se": -0.33}, "charges_of_unlike_sites_e": {"Se1": -0.53, "Se2": -0.23, "Se3": -0.24}, "mean_basin_volumes_Å3": {"Pt": 22.9, "Ge": 15.7, "Se": 28.3}}, "ground_state": {"method": "r²SCAN+rVV10", "program": "our DFT code", "energy_above_hull_meV_per_atom": 80, "magnetic_order": "none"}, "notes_on_the_results": {"notes": ["The remaining notes are on the crystal's structure and ground state.", "The crystal's relaxation moved far from the starting structure.", "At its size, the gap in r²SCAN+rVV10 is typically 20 to 40% too narrow, by our tests, and can be under half the real one."]}, "run_times": {"this_property": ["Our DFT code, r²SCAN+rVV10 single point with Bader charges (10 atoms, 180 k-points): 12 s on 16 vCPUs (AMD EPYC)."]}}